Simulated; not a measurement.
{"formula": "TmTaO4", "space_group": "P2/c", "property": "infrared spectrum", "method": {"name": "r²SCAN, from the harmonic vibrations at Γ and the Born charges", "program": "our DFT code", "known_error": "In our tests of r²SCAN on 200 measured infrared and Raman lines of 41 crystals, half of the frequencies were within 1.6% and nine in ten within 7%, soft ones worst, but no intensity was compared with a measurement; none of those tests used our PAW files with 4f in the core."}, "notes": ["By symmetry, the optical modes are 8Ag + 10Bg, seen in Raman spectra alone; and 7Au + 8Bu, seen in infrared spectra alone.", "Only a few kinds of bond are examined in naming a mode's motion, so it may also stretch others.", "The lines are at their harmonic, transverse frequencies. Stability away from Γ wasn't calculated. Intensities are areas, averaged over directions and for a mole of the formula as it's written. A relative one has the largest as 100, and is null where symmetry forbids the line. Brackets give the direction of the field that is absorbed. Only the main shares of the kinetic energy are given.", "The values leave out spin–orbit coupling.", "The remaining notes are on the crystal's structure and ground state.", "Tm is calculated as trivalent, with its 4f electrons held in the core, so their moment and levels are left out. Its PAW file is pslibrary's, regenerated with an added f projector that was set by agreement with VASP.", "Tm's empty 4f level may really lie below the conduction band, and narrow the gap.", "The gap in r²SCAN is usually too narrow, unless a real 4f level lies inside it.", "The ground state's values with spin–orbit coupling are our DFT code's without it, plus the changes that VASP finds in r²SCAN, since our DFT code can't add it with our PAW files that hold 4f electrons in the core."], "caution": "Some of these results are doubtful; see the notes after them.", "structure": {"cell": {"a": 5.058, "b": 5.388, "c": 5.244, "beta": 96.21}, "sites": [["Tm", "2e", 0, 0.2339, 0.25], ["Ta", "2f", 0.5, 0.6988, 0.25], ["O", "4g", 0.2485, 0.0793, 0.5942], ["O", "4g", 0.2647, 0.437, 0.9923]], "relaxed_in": "r²SCAN", "starting_structure": "a calculated one from the Materials Project"}, "values": {"infrared_active_lines": 15, "strongest_line_cm-1": 661, "its_intensity_km_per_mol": 1058, "total_intensity_km_per_mol": 5723, "highest_polar_longitudinal_frequency_cm-1": 834, "lines": [{"frequency_cm-1": 104, "symmetry": "Ag", "relative_intensity": null, "raman_active": true, "kinetic_energy": "Tm 52%, Ta 36%"}, {"frequency_cm-1": 107, "symmetry": "Bg", "relative_intensity": null, "raman_active": true, "kinetic_energy": "Tm 68%, Ta 28%"}, {"frequency_cm-1": 125, "symmetry": "Bg", "relative_intensity": null, "raman_active": true, "kinetic_energy": "Tm 82%, Ta 17%"}, {"frequency_cm-1": 133, "symmetry": "Au (∥ b)", "relative_intensity": 3, "raman_active": false, "kinetic_energy": "Tm 56%, Ta 39%"}, {"frequency_cm-1": 134, "symmetry": "Bu (⊥ b)", "relative_intensity": 13, "raman_active": false, "kinetic_energy": "Tm 43%, O 37%, Ta 20%"}, {"frequency_cm-1": 145, "symmetry": "Bg", "relative_intensity": null, "raman_active": true, "kinetic_energy": "Ta 63%, Tm 29%"}, {"frequency_cm-1": 153, "symmetry": "Bu (⊥ b)", "relative_intensity": 9, "raman_active": false, "kinetic_energy": "Tm 42%, Ta 37%, O 21%"}, {"frequency_cm-1": 182, "symmetry": "Bg", "relative_intensity": null, "raman_active": true, "kinetic_energy": "Ta 51%, O 45%"}, {"frequency_cm-1": 182, "symmetry": "Ag", "relative_intensity": null, "raman_active": true, "kinetic_energy": "Tm 44%, O 35%, Ta 21%"}, {"frequency_cm-1": 195, "symmetry": "Bu (⊥ b)", "relative_intensity": 31, "raman_active": false, "kinetic_energy": "O 89%"}, {"frequency_cm-1": 219, "symmetry": "Ag", "relative_intensity": null, "raman_active": true, "kinetic_energy": "O 73%, Ta 25%"}, {"frequency_cm-1": 262, "symmetry": "Bu (⊥ b)", "relative_intensity": 0, "raman_active": false, "kinetic_energy": "O 58%, Ta 22%, Tm 20%"}, {"frequency_cm-1": 265, "symmetry": "Au (∥ b)", "relative_intensity": 36, "raman_active": false, "kinetic_energy": "O 94%"}, {"frequency_cm-1": 286, "symmetry": "Ag", "relative_intensity": null, "raman_active": true, "kinetic_energy": "O 87%"}, {"frequency_cm-1": 287, "symmetry": "Bg", "relative_intensity": null, "raman_active": true, "kinetic_energy": "O 53%, Ta 32%, Tm 15%"}, {"frequency_cm-1": 306, "symmetry": "Bu (⊥ b)", "relative_intensity": 76, "raman_active": false, "kinetic_energy": "O 87%", "motion": "stretches Ta–O"}, {"frequency_cm-1": 318, "symmetry": "Au (∥ b)", "relative_intensity": 4, "raman_active": false, "kinetic_energy": "O 97%"}, {"frequency_cm-1": 362, "symmetry": "Bg", "relative_intensity": null, "raman_active": true, "kinetic_energy": "O 99%"}, {"frequency_cm-1": 389, "symmetry": "Au (∥ b)", "relative_intensity": 60, "raman_active": false, "kinetic_energy": "O 93%"}, {"frequency_cm-1": 420, "symmetry": "Bu (⊥ b)", "relative_intensity": 49, "raman_active": false, "kinetic_energy": "O 95%"}, {"frequency_cm-1": 421, "symmetry": "Ag", "relative_intensity": null, "raman_active": true, "kinetic_energy": "O 99%"}, {"frequency_cm-1": 436, "symmetry": "Bg", "relative_intensity": null, "raman_active": true, "kinetic_energy": "O 99%"}, {"frequency_cm-1": 511, "symmetry": "Ag", "relative_intensity": null, "raman_active": true, "kinetic_energy": "O 100%", "motion": "stretches Ta–O"}, {"frequency_cm-1": 513, "symmetry": "Bg", "relative_intensity": null, "raman_active": true, "kinetic_energy": "O 99%", "motion": "stretches Ta–O"}, {"frequency_cm-1": 541, "symmetry": "Bu (⊥ b)", "relative_intensity": 92, "raman_active": false, "kinetic_energy": "O 90%", "motion": "stretches Ta–O"}, {"frequency_cm-1": 555, "symmetry": "Au (∥ b)", "relative_intensity": 6, "raman_active": false, "kinetic_energy": "O 99%"}, {"frequency_cm-1": 623, "symmetry": "Au (∥ b)", "relative_intensity": 51, "raman_active": false, "kinetic_energy": "O 97%", "motion": "stretches Ta–O"}, {"frequency_cm-1": 661, "symmetry": "Bu (⊥ b)", "relative_intensity": 100, "raman_active": false, "kinetic_energy": "O 92%", "motion": "stretches Ta–O"}, {"frequency_cm-1": 671, "symmetry": "Bg", "relative_intensity": null, "raman_active": true, "kinetic_energy": "O 98%", "motion": "stretches Ta–O"}, {"frequency_cm-1": 675, "symmetry": "Ag", "relative_intensity": null, "raman_active": true, "kinetic_energy": "O 96%", "motion": "stretches Ta–O"}, {"frequency_cm-1": 708, "symmetry": "Bg", "relative_intensity": null, "raman_active": true, "kinetic_energy": "O 95%", "motion": "stretches Ta–O"}, {"frequency_cm-1": 802, "symmetry": "Au (∥ b)", "relative_intensity": 11, "raman_active": false, "kinetic_energy": "O 100%", "motion": "stretches Ta–O"}, {"frequency_cm-1": 822, "symmetry": "Ag", "relative_intensity": null, "raman_active": true, "kinetic_energy": "O 97%", "motion": "stretches Ta–O"}]}, "ground_state": {"method": "r²SCAN", "program": "our DFT code", "energy_above_hull_meV_per_atom": 0, "magnetic_order_without_4f_moments": "none"}, "notes_on_the_results": {"notes": ["The second strongest line, at 541 cm⁻¹, is 92% as strong as the strongest, so a small error could make them change places.", "The Born charges, as means over directions and each element's atoms, are 4.15 for Tm, 5.53 for Ta and −2.42 for O. A line's dipole needn't follow from the mean Born charges, since their principal values run from −4.00 to −1.28 for O."]}, "run_times": {"this_property": ["Our DFT code, r²SCAN DFPT Γ-point phonons, permittivity and Born charges with their ground state (12 atoms, 72 k-points, 288-point k-mesh for the field's response in a reduced basis, 8×8×8 k-mesh for the sum of the electric susceptibility): 3.2 min on 16 vCPUs (AMD EPYC)."]}}